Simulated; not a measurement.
{"formula": "Y4Mn5ZrO15", "space_group": "P1", "property": "relaxed structure and formation energy", "method": {"name": "r²SCAN+U (U = 1.7 eV on Mn)", "program": "dft", "known_error": "On oxides and halides with a U in our tests, it missed measured formation enthalpies by 0.03 eV per atom and volumes by 1% on average. Its competing phases and elements may have used any of our builds. Put on one zero, their energies agreed within 0.13 meV per atom in nine of ten, but about one magnetic run in fifty ended in another state."}, "notes": ["The hull is built from a list of measured and predicted phases of these elements, in the same method. Most of those were relaxed by a learned potential and then loosely by DFT, which in a few left the potential's cell as it was.", "The energies of the metals with a U, and of O₂, F₂ and Cl₂, each have a shift that is fitted to measured formation enthalpies.", "A label such as Y1 counts that element's sites, in the structure's order.", "Our list of phases has no other structure of this formula, so none was compared.", "The relaxed crystal is itself among the listed phases, one from the Materials Project.", "In our tests on oxides, the gap in r²SCAN with a U missed measured ones by 0.5 eV on average, and was about as often too wide as too narrow.", "r²SCAN+U can choose the wrong magnetic order, or give one to a crystal that really has none."], "caution": "Some of these results are doubtful; see the notes after them.", "structure": {"cell": {"a": 6.156, "b": 9.402, "c": 11.892, "alpha": 93.38, "beta": 104.8, "gamma": 109.2}, "sites": [["Y", "1a", 0, 0, 0], ["Y", "1a", 0.0716, 0.6917, 0.4555], ["Y", "1a", 0.1676, 0.3898, 0.9487], ["Y", "1a", 0.2987, 0.1029, 0.4964], ["Y", "1a", 0.5989, 0.1994, 0.9999], ["Y", "1a", 0.6767, 0.8927, 0.4668], ["Y", "1a", 0.7833, 0.5988, 0.9709], ["Y", "1a", 0.9029, 0.3062, 0.5062], ["Mn", "1a", 0.0687, 0.2495, 0.2284], ["Mn", "1a", 0.1036, 0.1294, 0.7279], ["Mn", "1a", 0.2678, 0.6484, 0.2164], ["Mn", "1a", 0.3215, 0.5554, 0.725], ["Mn", "1a", 0.4722, 0.0431, 0.2332], ["Mn", "1a", 0.5091, 0.9435, 0.7267], ["Mn", "1a", 0.6674, 0.4433, 0.2242], ["Mn", "1a", 0.6803, 0.3536, 0.729], ["Mn", "1a", 0.8588, 0.849, 0.2271], ["Mn", "1a", 0.892, 0.7485, 0.7196], ["Zr", "1a", 0.3623, 0.7938, 0.9494], ["Zr", "1a", 0.4717, 0.4918, 0.447], ["O", "1a", 0.0153, 0.7946, 0.9013], ["O", "1a", 0.0331, 0.3521, 0.7257], ["O", "1a", 0.1262, 0.0443, 0.2076], ["O", "1a", 0.1583, 0.2791, 0.3954], ["O", "1a", 0.1791, 0.6205, 0.0429], ["O", "1a", 0.2102, 0.1661, 0.8936], ["O", "1a", 0.2391, 0.5223, 0.5596], ["O", "1a", 0.2575, 0.7559, 0.7485], ["O", "1a", 0.3553, 0.4407, 0.253], ["O", "1a", 0.3656, 0.6684, 0.391], ["O", "1a", 0.3843, 0.9881, 0.0661], ["O", "1a", 0.3937, 0.9, 0.5618], ["O", "1a", 0.4012, 0.5893, 0.8885], ["O", "1a", 0.428, 0.1453, 0.7073], ["O", "1a", 0.5577, 0.8625, 0.2558], ["O", "1a", 0.5536, 0.421, 0.0606], ["O", "1a", 0.5699, 0.0973, 0.3992], ["O", "1a", 0.5938, 0.344, 0.5639], ["O", "1a", 0.6072, 0.9835, 0.895], ["O", "1a", 0.6491, 0.5501, 0.7533], ["O", "1a", 0.7266, 0.2444, 0.2065], ["O", "1a", 0.7255, 0.8085, 0.06], ["O", "1a", 0.7653, 0.4622, 0.3902], ["O", "1a", 0.7768, 0.6899, 0.541], ["O", "1a", 0.7786, 0.3669, 0.8923], ["O", "1a", 0.8251, 0.9543, 0.7193], ["O", "1a", 0.9245, 0.6495, 0.2337], ["O", "1a", 0.9881, 0.8927, 0.3916], ["O", "1a", 0.9966, 0.2326, 0.0643], ["O", "1a", 0.9934, 0.1078, 0.5643]], "relaxed_in": "r²SCAN+U (U = 1.7 eV on Mn)", "before_relaxation": {"source": "a calculated one from the Materials Project", "space_group": "P1", "cell": {"a": 6.249, "b": 9.556, "c": 12.049, "alpha": 93.43, "beta": 104.89, "gamma": 109.07}, "sites": [["Y", "1a", 0, 0, 0], ["Y", "1a", 0.0749, 0.6951, 0.4668], ["Y", "1a", 0.1723, 0.3922, 0.9576], ["Y", "1a", 0.302, 0.104, 0.5007], ["Y", "1a", 0.597, 0.1999, 0.9979], ["Y", "1a", 0.6796, 0.8951, 0.4714], ["Y", "1a", 0.7867, 0.6005, 0.9796], ["Y", "1a", 0.8988, 0.3047, 0.5014], ["Mn", "1a", 0.0682, 0.2465, 0.2292], ["Mn", "1a", 0.0996, 0.1361, 0.7291], ["Mn", "1a", 0.2708, 0.6546, 0.2238], ["Mn", "1a", 0.317, 0.5521, 0.727], ["Mn", "1a", 0.4741, 0.0438, 0.2331], ["Mn", "1a", 0.5126, 0.9476, 0.7286], ["Mn", "1a", 0.6691, 0.4449, 0.2252], ["Mn", "1a", 0.6945, 0.3576, 0.7312], ["Mn", "1a", 0.8593, 0.8499, 0.2283], ["Mn", "1a", 0.8883, 0.7454, 0.7242], ["Zr", "1a", 0.3658, 0.7958, 0.95], ["Zr", "1a", 0.4696, 0.4919, 0.4483], ["O", "1a", 0.0123, 0.7904, 0.9034], ["O", "1a", 0.0305, 0.3491, 0.7248], ["O", "1a", 0.1207, 0.0417, 0.2058], ["O", "1a", 0.1648, 0.2787, 0.3978], ["O", "1a", 0.1893, 0.6266, 0.0545], ["O", "1a", 0.2047, 0.1692, 0.8958], ["O", "1a", 0.2352, 0.5208, 0.5596], ["O", "1a", 0.2547, 0.756, 0.7511], ["O", "1a", 0.353, 0.4501, 0.2551], ["O", "1a", 0.3591, 0.6719, 0.3926], ["O", "1a", 0.3844, 0.9898, 0.0623], ["O", "1a", 0.3956, 0.9016, 0.563], ["O", "1a", 0.3978, 0.5875, 0.8927], ["O", "1a", 0.4291, 0.1469, 0.71], ["O", "1a", 0.5525, 0.8537, 0.2573], ["O", "1a", 0.5526, 0.4184, 0.0604], ["O", "1a", 0.5698, 0.0953, 0.4024], ["O", "1a", 0.5981, 0.3449, 0.5636], ["O", "1a", 0.6118, 0.9839, 0.8969], ["O", "1a", 0.646, 0.5513, 0.7545], ["O", "1a", 0.7228, 0.2437, 0.2081], ["O", "1a", 0.724, 0.8093, 0.0597], ["O", "1a", 0.7672, 0.4697, 0.3925], ["O", "1a", 0.7726, 0.6904, 0.5465], ["O", "1a", 0.7894, 0.3745, 0.8967], ["O", "1a", 0.8275, 0.9477, 0.7158], ["O", "1a", 0.9323, 0.6468, 0.2244], ["O", "1a", 0.9884, 0.8903, 0.3955], ["O", "1a", 0.9903, 0.2303, 0.0644], ["O", "1a", 0.9931, 0.1104, 0.5636]]}}, "values": {"formation_energy_eV_per_atom": -3.042, "energy_above_hull_meV_per_atom": 18, "band_gap_eV": 0.5, "density_g_per_cm3": 5.15, "volume_Å3_per_atom": 12.41, "magnetic_order": "antiferromagnetic", "kind_of_order_is_decided_in_this_method": true, "net_moment_μB_per_formula_unit": 0.0, "dimensions_of_bonding": 3, "is_polar": true, "nearest_neighbours_Å": {"Mn–O": 1.86, "Zr–O": 2.06, "Y–O": 2.21}, "neighbours": {"Y1, Y2, Y3, Y4, Y5 and Y8": "7 O at 2.21 to 2.53 Å [more O from 3.19 Å]", "Y6 and Y7": "8 O (7 at 2.27 to 2.47 and 1 at 2.87 to 2.99 Å) [distorted YO₈ cube]", "Mn1, Mn2, Mn4, Mn5, Mn6, Mn8 and Mn9": "5 O at 1.86 to 2.27 Å [MnO₅ trigonal bipyramid]", "Mn3 and Mn10": "5 O at 1.97 to 2.23 Å [distorted MnO₅ trigonal bipyramid]", "Mn7": "5 O (1 at 1.87, 1 at 1.89 and 3 at 2.03 Å) [MnO₅ trigonal bipyramid]", "Zr1 and Zr2": "7 O at 2.06 to 2.28 Å", "O1, O4, O5, O7, O10, O11, O13, O18, O19, O22, O23 and O24": "1 Mn at 1.86 to 2.07 Å, 1 Zr at 2.06 to 2.26 Å and 2 Y at 2.21 to 2.41 Å", "O2": "3 Mn (1 at 2.14, 1 at 2.19 and 1 at 2.27 Å) and 2 Y at 2.49 and 2.53 Å", "O3 and O21": "3 Mn at 2.03 to 2.12 Å and 1 Y at 2.35 to 2.36 Å", "O6, O12, O16, O17, O25, O28, O29 and O30": "1 Mn at 1.86 to 1.90 Å and 3 Y at 2.22 to 2.35 Å", "O8 and O9": "3 Mn at 2.00 to 2.23 Å and 1 Zr at 2.21 to 2.28 Å", "O14 and O15": "3 Mn at 1.95 to 2.13 Å and 1 Y at 2.40 Å", "O20": "3 Mn (1 at 1.93, 1 at 1.98 and 1 at 2.11 Å) and 1 Y at 2.47 Å", "O26": "3 Mn (1 at 1.92, 1 at 1.94 and 1 at 2.11 Å) and 1 Y at 2.87 Å", "O27": "3 Mn (1 at 2.03, 1 at 2.05 and 1 at 2.18 Å) and 2 Y at 2.52 and 2.99 Å"}, "shortest_distances_of_other_pairs_Å": {"Mn–Zr": 3.22, "Y–Mn": 3.26, "Mn–Mn": 3.35, "Y–Zr": 3.51, "Y–Y": 3.53}, "lowest_mixture_of_other_formulas": [{"formula": "YMnO3", "space_group": "P6_3cm", "share_of_atoms": 0.533, "formation_energy_eV_per_atom": -3.046, "structure_is_from": "the Materials Project"}, {"formula": "Y4Zr3O12", "space_group": "P-1", "share_of_atoms": 0.253, "formation_energy_eV_per_atom": -3.938, "structure_is_from": "the Materials Project"}, {"formula": "Mn3O4", "space_group": "I4_1/amd", "share_of_atoms": 0.187, "formation_energy_eV_per_atom": -2.061}, {"formula": "MnO", "space_group": "Fm-3m", "share_of_atoms": 0.027, "formation_energy_eV_per_atom": -1.97, "structure_is_from": "the Materials Project"}], "energy_above_that_mixture_meV_per_atom": 18}, "notes_on_the_results": {"notes": ["DFT reaches this structure both by itself and after a learned potential has taken the relaxation's first steps. No distortion of lower symmetry was looked for, except any that an order of spins or orbitals brings, so the crystal may be unstable against one.", "Through its 7 to 8 O, each Y shares edges with 4 to 5 Y, 3 to 6 Mn and 1 to 2 Zr, and corners with 0 to 1 Y and 0 to 3 Mn. Through its 5 O, each Mn shares edges with 2 to 4 Y and 0 to 1 Zr, and corners with 1 to 3 Y, 6 Mn (Mn–O–Mn 113 to 130°) and 0 to 1 Zr. Through its 7 O, each Zr shares edges with 6 Y and 3 Mn, and corners with 3 Mn.", "The formation energy is relative to hcp Y (ferromagnetic in r²SCAN, unlike the real metal; the moments lower that metal by about 40 meV per Y atom), Mn's fitted energy, ω-Zr (not its usual form) and O₂'s fitted energy.", "Occupations of the d shells' natural orbitals, out of 1 for each spin, with U = 1.7 eV on Mn: Mn1, majority 1.00 × 2, 0.99 × 2, 0.46 and minority 0.26, 0.11 × 2, 0.08 × 2; Mn2, majority 1.00 × 2, 0.99, 0.98, 0.47 and minority 0.26, 0.10 × 2, 0.09, 0.08; Mn3, majority 1.00 × 2, 0.99 × 2, 0.89 and minority 0.14, 0.06, 0.05 × 2, 0.04; Mn4, majority 1.00 × 2, 0.99 × 2, 0.50 and minority 0.25, 0.10 × 2, 0.08 × 2. Other sites are left out.", "The electrons with a U may settle in several states, and this is the lowest that a search found in this cell.", "Whether the band gap is direct is left open, since the calculated cell, of 100 atoms, is nearly 10 copies of a smaller one, whose bands it folds together."]}, "run_times": {"relaxation_and_ground_state": ["The learned potential PET-OMat, first guess at the structure, which DFT may not use (50 atoms): 9 s on 4 vCPUs (Intel Xeon).", "r²SCAN+U single point, 78 runs (spin-polarised): from 24 s (50 atoms, 18 k-points) to 10 min (100 atoms, 36 k-points) on 16 vCPUs, summing to 2.5 h.", "r²SCAN+U search for the lowest filling of the orbitals, 3 runs (spin-polarised, light settings): from 55 s to 3.3 min (both of those: 50 atoms, 6 k-points) on 16 vCPUs, summing to 5.5 min.", "r²SCAN+U relaxation, 12 runs (spin-polarised): from 85 s (50 atoms, 24 k-points, 8 steps) to 18 min (100 atoms, 20 k-points, 16 steps) on 16 vCPUs, summing to 80 min.", "r²SCAN+U single point with band energies, 2 runs (100 atoms, 36 k-points, spin-polarised): 18 min (bands at 61 k-points) and 18 min (bands at 80 k-points) on 16 vCPUs (Intel Xeon).", "Together these used 73 vCPU-hours."]}}